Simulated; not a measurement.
{"formula": "CsAuSe3", "space_group": "C2/c", "property": "infrared spectrum", "method": {"name": "r²SCAN+rVV10, from the harmonic vibrations at Γ and the Born charges, with the response to a field in r²SCAN", "program": "dft", "known_error": "In our tests of r²SCAN on 200 measured infrared and Raman lines of 41 crystals, half of the frequencies were within 1.6% and nine in ten within 7%, soft ones worst, but no intensity was compared with a measurement."}, "notes": ["By symmetry, the optical modes are 6Ag + 9Bg, seen in Raman spectra alone; and 5Au + 7Bu, seen in infrared spectra alone.", "Only a few kinds of bond are examined in naming a mode's motion, so it may also stretch others.", "The lines are at their harmonic, transverse frequencies. Stability away from Γ wasn't calculated. Intensities are areas, averaged over directions and for a mole of the formula as it's written. A relative one has the largest as 100, and is null where symmetry forbids the line. Brackets give the direction of the field that is absorbed. Only the main shares of the kinetic energy are given.", "The values leave out spin–orbit coupling.", "The remaining notes are on the crystal's structure and ground state.", "The gap in r²SCAN+rVV10 is typically 20 to 30% too narrow, by our tests."], "caution": "Some of these results are doubtful; see the notes after them.", "values": {"infrared_active_lines": 12, "strongest_line_cm-1": 233, "its_intensity_km_per_mol": 33.5, "total_intensity_km_per_mol": 129, "highest_polar_longitudinal_frequency_cm-1": 237, "lines": [{"frequency_cm-1": 18, "symmetry": "Bg", "relative_intensity": null, "raman_active": true, "kinetic_energy": "Cs 43%, Se 40%, Au 17%"}, {"frequency_cm-1": 36, "symmetry": "Bu (⊥ b)", "relative_intensity": 37, "raman_active": false, "kinetic_energy": "Cs 72%, Se 16%"}, {"frequency_cm-1": 38, "symmetry": "Bg", "relative_intensity": null, "raman_active": true, "kinetic_energy": "Cs 59%, Au 23%, Se 18%"}, {"frequency_cm-1": 41, "symmetry": "Ag", "relative_intensity": null, "raman_active": true, "kinetic_energy": "Au 44%, Cs 37%, Se 19%"}, {"frequency_cm-1": 48, "symmetry": "Bg", "relative_intensity": null, "raman_active": true, "kinetic_energy": "Au 75%, Se 20%"}, {"frequency_cm-1": 58, "symmetry": "Bu (⊥ b)", "relative_intensity": 18, "raman_active": false, "kinetic_energy": "Se 64%, Au 32%"}, {"frequency_cm-1": 60, "symmetry": "Au (∥ b)", "relative_intensity": 52, "raman_active": false, "kinetic_energy": "Cs 73%, Au 21%"}, {"frequency_cm-1": 63, "symmetry": "Ag", "relative_intensity": null, "raman_active": true, "kinetic_energy": "Cs 59%, Au 39%"}, {"frequency_cm-1": 64, "symmetry": "Bg", "relative_intensity": null, "raman_active": true, "kinetic_energy": "Se 84%, Cs 16%"}, {"frequency_cm-1": 69, "symmetry": "Bu (⊥ b)", "relative_intensity": 37, "raman_active": false, "kinetic_energy": "Se 50%, Cs 42%"}, {"frequency_cm-1": 70, "symmetry": "Bg", "relative_intensity": null, "raman_active": true, "kinetic_energy": "Se 38%, Cs 36%, Au 26%"}, {"frequency_cm-1": 76, "symmetry": "Bg", "relative_intensity": null, "raman_active": true, "kinetic_energy": "Se 60%, Cs 39%"}, {"frequency_cm-1": 79, "symmetry": "Au (∥ b)", "relative_intensity": 2, "raman_active": false, "kinetic_energy": "Se 54%, Au 44%"}, {"frequency_cm-1": 81, "symmetry": "Bu (⊥ b)", "relative_intensity": 50, "raman_active": false, "kinetic_energy": "Se 52%, Cs 31%, Au 17%"}, {"frequency_cm-1": 92, "symmetry": "Ag", "relative_intensity": null, "raman_active": true, "kinetic_energy": "Se 81%, Au 16%"}, {"frequency_cm-1": 107, "symmetry": "Bu (⊥ b)", "relative_intensity": 28, "raman_active": false, "kinetic_energy": "Se 76%, Au 20%"}, {"frequency_cm-1": 107, "symmetry": "Ag", "relative_intensity": null, "raman_active": true, "kinetic_energy": "Se 98%"}, {"frequency_cm-1": 114, "symmetry": "Bg", "relative_intensity": null, "raman_active": true, "kinetic_energy": "Se 78%, Au 19%"}, {"frequency_cm-1": 119, "symmetry": "Au (∥ b)", "relative_intensity": 23, "raman_active": false, "kinetic_energy": "Se 99%"}, {"frequency_cm-1": 198, "symmetry": "Ag", "relative_intensity": null, "raman_active": true, "kinetic_energy": "Se 100%", "motion": "stretches Au–Se"}, {"frequency_cm-1": 200, "symmetry": "Au (∥ b)", "relative_intensity": 8, "raman_active": false, "kinetic_energy": "Se 100%", "motion": "stretches Au–Se"}, {"frequency_cm-1": 215, "symmetry": "Bu (⊥ b)", "relative_intensity": 31, "raman_active": false, "kinetic_energy": "Se 93%", "motion": "stretches Se–Se"}, {"frequency_cm-1": 226, "symmetry": "Bg", "relative_intensity": null, "raman_active": true, "kinetic_energy": "Se 89%", "motion": "stretches Se–Se"}, {"frequency_cm-1": 227, "symmetry": "Au (∥ b)", "relative_intensity": 0, "raman_active": false, "kinetic_energy": "Se 100%", "motion": "stretches Se–Se"}, {"frequency_cm-1": 233, "symmetry": "Bu (⊥ b)", "relative_intensity": 100, "raman_active": false, "kinetic_energy": "Se 66%, Au 34%", "motion": "stretches Au–Se"}, {"frequency_cm-1": 235, "symmetry": "Ag", "relative_intensity": null, "raman_active": true, "kinetic_energy": "Se 100%", "motion": "stretches Se–Se"}, {"frequency_cm-1": 238, "symmetry": "Bg", "relative_intensity": null, "raman_active": true, "kinetic_energy": "Se 72%, Au 28%", "motion": "stretches Au–Se"}]}, "structure": {"cell": {"a": 6.519, "b": 13.524, "c": 7.576, "beta": 111.72}, "sites": [["Cs", "4e", 0, 0.1518, 0.25], ["Au", "4e", 0, 0.4259, 0.25], ["Se", "4e", 0, 0.8035, 0.25], ["Se", "8f", 0.2181, 0.4133, 0.0526]], "relaxed_in": "r²SCAN+rVV10", "starting_structure": "a measured one from the Crystallography Open Database"}, "ground_state": {"method": "r²SCAN+rVV10", "program": "dft", "energy_above_hull_meV_per_atom": 7, "magnetic_order": "none"}, "notes_on_the_results": {"notes": ["The Born charges, as means over directions and each element's atoms, are 1.47 for Cs, −0.01 for Au and −0.49 for Se. A line's dipole needn't follow from the mean Born charges, since their principal values run from −0.57 to 1.11 for Au and from −1.12 to 0.82 for Se.", "The lowest vibration at Γ, at 18 cm⁻¹, is too near zero to tell whether the crystal would distort."]}, "run_times": {"this_property": ["r²SCAN+rVV10 finite-difference Γ-point phonons with their ground state (10 atoms, 80 k-points): 1.7 min on 16 vCPUs (AMD EPYC).", "r²SCAN DFPT permittivity and Born charges with their ground state (10 atoms, 80 k-points, further k-points of its own for the field's response): 64 s on 16 vCPUs (AMD EPYC).", "Together these used 45 vCPU-minutes."]}}